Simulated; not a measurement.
{"series": "A molecule breaks one of a surface atom's bonds (the etchant: HCl; the proton's relay: none; the surface: Ge(110), with one H on each top Ge atom; the site: 1; the atom's end groups at first: F; the kind of bond: one to the solid; the earlier steps' gas: HF)", "what_changes": "the number of earlier steps on that atom, and where an atom has unlike bonds the one that breaks", "about": "These values are gathered from the members' own records, and the series may have further members that aren't given here. A pair of members is compared in the methods that have both. The methods disagree on it if two put it in opposite orders, each by more than any stated margin, and it's otherwise too close to tell if one is within that margin. Signs are counted likewise. A percentage is null where the mean size is within the margin. Agreement between methods doesn't show that they're right.", "quantities": [{"quantity": "the barrier from the lowest earlier minimum on the surface to the saddle, in eV", "methods_and_checks": ["Plane-wave PAW DFT on slabs in VASP 6.6.1, with no zero-point terms. A learned potential proposed the structures, r²SCAN+rVV10 converged them, and any other method is a single point on those. Where 17 saddles from the same search were set against experiments, mostly for small molecules on silicon and metals, r²SCAN+rVV10's energy from the gas was off by 0.38 eV on average (70% of their mean size), and too low in 16. Against seven measured activation energies of eliminations from silanes, halodisilanes and germanes in the gas, r²SCAN+rVV10 with zero-point terms was off by 0.18 eV on average (8%), and missed our mark on the changes between like reactions (0.28 eV off, or about 100% of their mean size). On those molecules ωB97M-V (7%) and CCSD(T) (5%) met our marks. The highest step of one atom's removal didn't predict the measured activation energies of eight whole etches of Si and SiO₂, and missed our mark. Three of those, all by halogens or their atoms, had a stage for which no path to a stable product was found, and the other five were off by 0.8 eV on average (about 80%). These checks, and any counts of repeated searches, are from calculations in our DFT code, another code. The quickest 26 of 28 steps that were searched afresh in both codes had the same sort of outcome, though in one a search found only a part of the path. Their r²SCAN+rVV10 barriers and other energies differed by a mean 0.018 eV (under 2%), and by at most 0.05 eV but for two reaction energies (0.13 and 0.28 eV), whose searches probably found different products. The other 2 weren't compared. RPBE has no dispersion term, so can put a state that dispersion binds, as it does a large adsorbed molecule, far too high. The methods' agreement is therefore also counted without it. A value “on a cluster” is a hybrid's on the slab, corrected to the named method on a cluster that is cut from it, and so isn't independent of that hybrid's."], "members": [{"member": "0, (*Ge)(*GeH)₂GeF, bond to *Ge (a back bond)", "r²SCAN+rVV10": 1.84, "HSE06-D3(BJ)": 1.89, "rev-vdW-DF2": 1.66, "RPBE": 1.95, "ωB97M-V on a cluster": 2.08}, {"member": "0, (*Ge)(*GeH)₂GeF, bond to *GeH (a chain bond)", "r²SCAN+rVV10": 1.91, "HSE06-D3(BJ)": 2.09, "rev-vdW-DF2": 1.79, "RPBE": 2.12, "ωB97M-V on a cluster": 2.32}, {"member": "1, (*Ge)(*GeH)GeF₂, bond to *Ge (a back bond)", "note": "Earlier steps pressed their atoms into a tight place, and the value includes the relief of any strain there.", "r²SCAN+rVV10": 1.81, "HSE06-D3(BJ)": 1.85, "rev-vdW-DF2": 1.59, "RPBE": 1.77, "ωB97M-V on a cluster": 2.11}, {"member": "1, (*Ge)(*GeH)GeF₂, bond to *GeH (a chain bond)", "note": "Earlier steps pressed their atoms into a tight place, and the value includes the relief of any strain there.", "r²SCAN+rVV10": 1.51, "HSE06-D3(BJ)": 1.71, "rev-vdW-DF2": 1.43, "RPBE": 1.67, "ωB97M-V on a cluster": 1.99}], "agreement": {"margin": 0.03, "all methods but RPBE and ωB97M-V on a cluster": {"on_each_member's_sign": {"agree": 4, "disagree": 0}, "on_each_pair's_order": {"agree": 5, "disagree": 0, "too_close_to_tell": 1}}, "all methods": {"on_each_member's_sign": {"agree": 4, "disagree": 0}, "on_each_pair's_order": {"agree": 5, "disagree": 0, "too_close_to_tell": 1}}, "HSE06-D3(BJ) against r²SCAN+rVV10": {"on_each_member's_sign": {"agree": 4, "disagree": 0}, "on_each_pair's_order": {"agree": 5, "disagree": 0, "too_close_to_tell": 1}, "mean_difference": 0.117, "mean_absolute_difference_as_percent_of_the_mean_size": 6.6, "mean_absolute_difference_in_changes_between_members_as_percent_of_their_mean_size": 49.6}, "rev-vdW-DF2 against r²SCAN+rVV10": {"on_each_member's_sign": {"agree": 4, "disagree": 0}, "on_each_pair's_order": {"agree": 5, "disagree": 0, "too_close_to_tell": 1}, "mean_difference": -0.15, "mean_absolute_difference_as_percent_of_the_mean_size": 8.5, "mean_absolute_difference_in_changes_between_members_as_percent_of_their_mean_size": 39.0}, "RPBE against r²SCAN+rVV10": {"on_each_member's_sign": {"agree": 4, "disagree": 0}, "on_each_pair's_order": {"agree": 5, "disagree": 0, "too_close_to_tell": 1}, "mean_difference": 0.11, "mean_absolute_difference_as_percent_of_the_mean_size": 7.4, "mean_absolute_difference_in_changes_between_members_as_percent_of_their_mean_size": 65.0}, "ωB97M-V on a cluster against r²SCAN+rVV10": {"on_each_member's_sign": {"agree": 4, "disagree": 0}, "on_each_pair's_order": {"agree": 5, "disagree": 0, "too_close_to_tell": 1}, "mean_difference": 0.357, "mean_absolute_difference_as_percent_of_the_mean_size": 20.2, "mean_absolute_difference_in_changes_between_members_as_percent_of_their_mean_size": 67.5}}}, {"quantity": "the largest rise on the whole way from the reactants to the products, any desorption included, in eV", "methods_and_checks": ["Plane-wave PAW DFT on slabs in VASP 6.6.1, with no zero-point terms. A learned potential proposed the structures, r²SCAN+rVV10 converged them, and any other method is a single point on those. Where 17 saddles from the same search were set against experiments, mostly for small molecules on silicon and metals, r²SCAN+rVV10's energy from the gas was off by 0.38 eV on average (70% of their mean size), and too low in 16. Against seven measured activation energies of eliminations from silanes, halodisilanes and germanes in the gas, r²SCAN+rVV10 with zero-point terms was off by 0.18 eV on average (8%), and missed our mark on the changes between like reactions (0.28 eV off, or about 100% of their mean size). On those molecules ωB97M-V (7%) and CCSD(T) (5%) met our marks. The highest step of one atom's removal didn't predict the measured activation energies of eight whole etches of Si and SiO₂, and missed our mark. Three of those, all by halogens or their atoms, had a stage for which no path to a stable product was found, and the other five were off by 0.8 eV on average (about 80%). These checks, and any counts of repeated searches, are from calculations in our DFT code, another code. The quickest 26 of 28 steps that were searched afresh in both codes had the same sort of outcome, though in one a search found only a part of the path. Their r²SCAN+rVV10 barriers and other energies differed by a mean 0.018 eV (under 2%), and by at most 0.05 eV but for two reaction energies (0.13 and 0.28 eV), whose searches probably found different products. The other 2 weren't compared. RPBE has no dispersion term, so can put a state that dispersion binds, as it does a large adsorbed molecule, far too high. The methods' agreement is therefore also counted without it. A value “on a cluster” is a hybrid's on the slab, corrected to the named method on a cluster that is cut from it, and so isn't independent of that hybrid's."], "members": [{"member": "0, (*Ge)(*GeH)₂GeF, bond to *Ge (a back bond)", "r²SCAN+rVV10": 1.84, "HSE06-D3(BJ)": 1.89, "rev-vdW-DF2": 1.66, "RPBE": 1.95, "ωB97M-V on a cluster": 2.08}, {"member": "0, (*Ge)(*GeH)₂GeF, bond to *GeH (a chain bond)", "r²SCAN+rVV10": 1.91, "HSE06-D3(BJ)": 2.09, "rev-vdW-DF2": 1.79, "RPBE": 2.12, "ωB97M-V on a cluster": 2.32}, {"member": "1, (*Ge)(*GeH)GeF₂, bond to *Ge (a back bond)", "note": "Earlier steps pressed their atoms into a tight place, and the value includes the relief of any strain there.", "r²SCAN+rVV10": 1.81, "HSE06-D3(BJ)": 1.85, "rev-vdW-DF2": 1.59, "RPBE": 1.77, "ωB97M-V on a cluster": 2.11}, {"member": "1, (*Ge)(*GeH)GeF₂, bond to *GeH (a chain bond)", "note": "Earlier steps pressed their atoms into a tight place, and the value includes the relief of any strain there.", "r²SCAN+rVV10": 1.51, "HSE06-D3(BJ)": 1.71, "rev-vdW-DF2": 1.43, "RPBE": 1.67, "ωB97M-V on a cluster": 1.99}], "agreement": {"margin": 0.03, "all methods but RPBE and ωB97M-V on a cluster": {"on_each_member's_sign": {"agree": 4, "disagree": 0}, "on_each_pair's_order": {"agree": 5, "disagree": 0, "too_close_to_tell": 1}}, "all methods": {"on_each_member's_sign": {"agree": 4, "disagree": 0}, "on_each_pair's_order": {"agree": 5, "disagree": 0, "too_close_to_tell": 1}}, "HSE06-D3(BJ) against r²SCAN+rVV10": {"on_each_member's_sign": {"agree": 4, "disagree": 0}, "on_each_pair's_order": {"agree": 5, "disagree": 0, "too_close_to_tell": 1}, "mean_difference": 0.117, "mean_absolute_difference_as_percent_of_the_mean_size": 6.6, "mean_absolute_difference_in_changes_between_members_as_percent_of_their_mean_size": 49.6}, "rev-vdW-DF2 against r²SCAN+rVV10": {"on_each_member's_sign": {"agree": 4, "disagree": 0}, "on_each_pair's_order": {"agree": 5, "disagree": 0, "too_close_to_tell": 1}, "mean_difference": -0.15, "mean_absolute_difference_as_percent_of_the_mean_size": 8.5, "mean_absolute_difference_in_changes_between_members_as_percent_of_their_mean_size": 39.0}, "RPBE against r²SCAN+rVV10": {"on_each_member's_sign": {"agree": 4, "disagree": 0}, "on_each_pair's_order": {"agree": 5, "disagree": 0, "too_close_to_tell": 1}, "mean_difference": 0.11, "mean_absolute_difference_as_percent_of_the_mean_size": 7.4, "mean_absolute_difference_in_changes_between_members_as_percent_of_their_mean_size": 65.0}, "ωB97M-V on a cluster against r²SCAN+rVV10": {"on_each_member's_sign": {"agree": 4, "disagree": 0}, "on_each_pair's_order": {"agree": 5, "disagree": 0, "too_close_to_tell": 1}, "mean_difference": 0.357, "mean_absolute_difference_as_percent_of_the_mean_size": 20.2, "mean_absolute_difference_in_changes_between_members_as_percent_of_their_mean_size": 67.5}}}, {"quantity": "the saddle's energy from the gas, in eV", "methods_and_checks": ["Plane-wave PAW DFT on slabs in VASP 6.6.1, with no zero-point terms. A learned potential proposed the structures, r²SCAN+rVV10 converged them, and any other method is a single point on those. Where 17 saddles from the same search were set against experiments, mostly for small molecules on silicon and metals, r²SCAN+rVV10's energy from the gas was off by 0.38 eV on average (70% of their mean size), and too low in 16. Against seven measured activation energies of eliminations from silanes, halodisilanes and germanes in the gas, r²SCAN+rVV10 with zero-point terms was off by 0.18 eV on average (8%), and missed our mark on the changes between like reactions (0.28 eV off, or about 100% of their mean size). On those molecules ωB97M-V (7%) and CCSD(T) (5%) met our marks. The highest step of one atom's removal didn't predict the measured activation energies of eight whole etches of Si and SiO₂, and missed our mark. Three of those, all by halogens or their atoms, had a stage for which no path to a stable product was found, and the other five were off by 0.8 eV on average (about 80%). These checks, and any counts of repeated searches, are from calculations in our DFT code, another code. The quickest 26 of 28 steps that were searched afresh in both codes had the same sort of outcome, though in one a search found only a part of the path. Their r²SCAN+rVV10 barriers and other energies differed by a mean 0.018 eV (under 2%), and by at most 0.05 eV but for two reaction energies (0.13 and 0.28 eV), whose searches probably found different products. The other 2 weren't compared. RPBE has no dispersion term, so can put a state that dispersion binds, as it does a large adsorbed molecule, far too high. The methods' agreement is therefore also counted without it. A value “on a cluster” is a hybrid's on the slab, corrected to the named method on a cluster that is cut from it, and so isn't independent of that hybrid's."], "members": [{"member": "0, (*Ge)(*GeH)₂GeF, bond to *Ge (a back bond)", "r²SCAN+rVV10": 1.52, "HSE06-D3(BJ)": 1.55, "rev-vdW-DF2": 1.35, "RPBE": 1.89, "ωB97M-V on a cluster": 1.77}, {"member": "0, (*Ge)(*GeH)₂GeF, bond to *GeH (a chain bond)", "r²SCAN+rVV10": 1.57, "HSE06-D3(BJ)": 1.75, "rev-vdW-DF2": 1.47, "RPBE": 2.03, "ωB97M-V on a cluster": 2.01}, {"member": "1, (*Ge)(*GeH)GeF₂, bond to *Ge (a back bond)", "note": "Earlier steps pressed their atoms into a tight place, and the value includes the relief of any strain there.", "r²SCAN+rVV10": 1.52, "HSE06-D3(BJ)": 1.55, "rev-vdW-DF2": 1.34, "RPBE": 1.78, "ωB97M-V on a cluster": 1.9}, {"member": "1, (*Ge)(*GeH)GeF₂, bond to *GeH (a chain bond)", "note": "Earlier steps pressed their atoms into a tight place, and the value includes the relief of any strain there.", "r²SCAN+rVV10": 1.22, "HSE06-D3(BJ)": 1.41, "rev-vdW-DF2": 1.15, "RPBE": 1.63, "ωB97M-V on a cluster": 1.75}], "agreement": {"margin": 0.03, "all methods but RPBE and ωB97M-V on a cluster": {"on_each_member's_sign": {"agree": 4, "disagree": 0}, "on_each_pair's_order": {"agree": 5, "disagree": 0, "too_close_to_tell": 1}}, "all methods": {"on_each_member's_sign": {"agree": 4, "disagree": 0}, "on_each_pair's_order": {"agree": 4, "disagree": 1, "too_close_to_tell": 1}}, "HSE06-D3(BJ) against r²SCAN+rVV10": {"on_each_member's_sign": {"agree": 4, "disagree": 0}, "on_each_pair's_order": {"agree": 5, "disagree": 0, "too_close_to_tell": 1}, "mean_difference": 0.107, "mean_absolute_difference_as_percent_of_the_mean_size": 7.4, "mean_absolute_difference_in_changes_between_members_as_percent_of_their_mean_size": 60.0}, "rev-vdW-DF2 against r²SCAN+rVV10": {"on_each_member's_sign": {"agree": 4, "disagree": 0}, "on_each_pair's_order": {"agree": 5, "disagree": 0, "too_close_to_tell": 1}, "mean_difference": -0.13, "mean_absolute_difference_as_percent_of_the_mean_size": 8.9, "mean_absolute_difference_in_changes_between_members_as_percent_of_their_mean_size": 38.1}, "RPBE against r²SCAN+rVV10": {"on_each_member's_sign": {"agree": 4, "disagree": 0}, "on_each_pair's_order": {"agree": 5, "disagree": 0, "too_close_to_tell": 1}, "mean_difference": 0.375, "mean_absolute_difference_as_percent_of_the_mean_size": 25.7, "mean_absolute_difference_in_changes_between_members_as_percent_of_their_mean_size": 61.0}, "ωB97M-V on a cluster against r²SCAN+rVV10": {"on_each_member's_sign": {"agree": 4, "disagree": 0}, "on_each_pair's_order": {"agree": 4, "disagree": 0, "too_close_to_tell": 2}, "mean_difference": 0.4, "mean_absolute_difference_as_percent_of_the_mean_size": 27.4, "mean_absolute_difference_in_changes_between_members_as_percent_of_their_mean_size": 85.7}}}, {"quantity": "the adsorption energy, in eV", "methods_and_checks": ["Plane-wave PAW DFT on slabs in VASP 6.6.1, with no zero-point terms. A learned potential proposed the structures, r²SCAN+rVV10 converged them, and any other method is a single point on those. Where 17 saddles from the same search were set against experiments, mostly for small molecules on silicon and metals, r²SCAN+rVV10's energy from the gas was off by 0.38 eV on average (70% of their mean size), and too low in 16. Against seven measured activation energies of eliminations from silanes, halodisilanes and germanes in the gas, r²SCAN+rVV10 with zero-point terms was off by 0.18 eV on average (8%), and missed our mark on the changes between like reactions (0.28 eV off, or about 100% of their mean size). On those molecules ωB97M-V (7%) and CCSD(T) (5%) met our marks. The highest step of one atom's removal didn't predict the measured activation energies of eight whole etches of Si and SiO₂, and missed our mark. Three of those, all by halogens or their atoms, had a stage for which no path to a stable product was found, and the other five were off by 0.8 eV on average (about 80%). These checks, and any counts of repeated searches, are from calculations in our DFT code, another code. The quickest 26 of 28 steps that were searched afresh in both codes had the same sort of outcome, though in one a search found only a part of the path. Their r²SCAN+rVV10 barriers and other energies differed by a mean 0.018 eV (under 2%), and by at most 0.05 eV but for two reaction energies (0.13 and 0.28 eV), whose searches probably found different products. The other 2 weren't compared. RPBE has no dispersion term, so can put a state that dispersion binds, as it does a large adsorbed molecule, far too high. The methods' agreement is therefore also counted without it. A value “on a cluster” is a hybrid's on the slab, corrected to the named method on a cluster that is cut from it, and so isn't independent of that hybrid's."], "members": [{"member": "0, (*Ge)(*GeH)₂GeF, bond to *Ge (a back bond)", "r²SCAN+rVV10": -0.32, "HSE06-D3(BJ)": -0.34, "rev-vdW-DF2": -0.31, "RPBE": -0.06, "ωB97M-V on a cluster": -0.31}, {"member": "0, (*Ge)(*GeH)₂GeF, bond to *GeH (a chain bond)", "r²SCAN+rVV10": -0.34, "HSE06-D3(BJ)": -0.34, "rev-vdW-DF2": -0.32, "RPBE": -0.09, "ωB97M-V on a cluster": -0.31}, {"member": "1, (*Ge)(*GeH)GeF₂, bond to *Ge (a back bond)", "note": "Earlier steps pressed their atoms into a tight place, and the value includes the relief of any strain there.", "r²SCAN+rVV10": -0.29, "HSE06-D3(BJ)": -0.3, "rev-vdW-DF2": -0.25, "RPBE": 0.01, "ωB97M-V on a cluster": -0.21}, {"member": "1, (*Ge)(*GeH)GeF₂, bond to *GeH (a chain bond)", "note": "Earlier steps pressed their atoms into a tight place, and the value includes the relief of any strain there.", "r²SCAN+rVV10": -0.29, "HSE06-D3(BJ)": -0.3, "rev-vdW-DF2": -0.27, "RPBE": -0.04, "ωB97M-V on a cluster": -0.24}], "agreement": {"margin": 0.03, "all methods but RPBE and ωB97M-V on a cluster": {"on_each_member's_sign": {"agree": 4, "disagree": 0}, "on_each_pair's_order": {"agree": 2, "disagree": 0, "too_close_to_tell": 4}}, "all methods": {"on_each_member's_sign": {"agree": 3, "disagree": 0, "too_close_to_tell": 1}, "on_each_pair's_order": {"agree": 2, "disagree": 0, "too_close_to_tell": 4}}, "HSE06-D3(BJ) against r²SCAN+rVV10": {"on_each_member's_sign": {"agree": 4, "disagree": 0}, "on_each_pair's_order": {"agree": 2, "disagree": 0, "too_close_to_tell": 4}, "mean_difference": -0.01, "mean_absolute_difference_as_percent_of_the_mean_size": 3.2, "mean_absolute_difference_in_changes_between_members_as_percent_of_their_mean_size": 33.3}, "rev-vdW-DF2 against r²SCAN+rVV10": {"on_each_member's_sign": {"agree": 4, "disagree": 0}, "on_each_pair's_order": {"agree": 2, "disagree": 0, "too_close_to_tell": 4}, "mean_difference": 0.0225, "mean_absolute_difference_as_percent_of_the_mean_size": 7.3, "mean_absolute_difference_in_changes_between_members_as_percent_of_their_mean_size": 50.0}, "RPBE against r²SCAN+rVV10": {"on_each_member's_sign": {"agree": 3, "disagree": 0, "too_close_to_tell": 1}, "on_each_pair's_order": {"agree": 2, "disagree": 0, "too_close_to_tell": 4}, "mean_difference": 0.265, "mean_absolute_difference_as_percent_of_the_mean_size": 85.5, "mean_absolute_difference_in_changes_between_members_as_percent_of_their_mean_size": 88.9}, "ωB97M-V on a cluster against r²SCAN+rVV10": {"on_each_member's_sign": {"agree": 4, "disagree": 0}, "on_each_pair's_order": {"agree": 2, "disagree": 0, "too_close_to_tell": 4}, "mean_difference": 0.0425, "mean_absolute_difference_as_percent_of_the_mean_size": 13.7, "mean_absolute_difference_in_changes_between_members_as_percent_of_their_mean_size": 127.8}}}, {"quantity": "the reaction energy, in eV", "methods_and_checks": ["Plane-wave PAW DFT on slabs in VASP 6.6.1, with no zero-point terms. A learned potential proposed the structures, r²SCAN+rVV10 converged them, and any other method is a single point on those. Where 17 saddles from the same search were set against experiments, mostly for small molecules on silicon and metals, r²SCAN+rVV10's energy from the gas was off by 0.38 eV on average (70% of their mean size), and too low in 16. Against seven measured activation energies of eliminations from silanes, halodisilanes and germanes in the gas, r²SCAN+rVV10 with zero-point terms was off by 0.18 eV on average (8%), and missed our mark on the changes between like reactions (0.28 eV off, or about 100% of their mean size). On those molecules ωB97M-V (7%) and CCSD(T) (5%) met our marks. The highest step of one atom's removal didn't predict the measured activation energies of eight whole etches of Si and SiO₂, and missed our mark. Three of those, all by halogens or their atoms, had a stage for which no path to a stable product was found, and the other five were off by 0.8 eV on average (about 80%). These checks, and any counts of repeated searches, are from calculations in our DFT code, another code. The quickest 26 of 28 steps that were searched afresh in both codes had the same sort of outcome, though in one a search found only a part of the path. Their r²SCAN+rVV10 barriers and other energies differed by a mean 0.018 eV (under 2%), and by at most 0.05 eV but for two reaction energies (0.13 and 0.28 eV), whose searches probably found different products. The other 2 weren't compared. RPBE has no dispersion term, so can put a state that dispersion binds, as it does a large adsorbed molecule, far too high. The methods' agreement is therefore also counted without it. A value “on a cluster” is a hybrid's on the slab, corrected to the named method on a cluster that is cut from it, and so isn't independent of that hybrid's."], "members": [{"member": "0, (*Ge)(*GeH)₂GeF, bond to *Ge (a back bond)", "r²SCAN+rVV10": -0.24, "HSE06-D3(BJ)": -0.18, "rev-vdW-DF2": -0.22, "RPBE": 0.13, "ωB97M-V on a cluster": -0.23}, {"member": "0, (*Ge)(*GeH)₂GeF, bond to *GeH (a chain bond)", "r²SCAN+rVV10": 0.28, "HSE06-D3(BJ)": 0.35, "rev-vdW-DF2": 0.36, "RPBE": 1.02, "ωB97M-V on a cluster": 0.33}, {"member": "1, (*Ge)(*GeH)GeF₂, bond to *Ge (a back bond)", "note": "Earlier steps pressed their atoms into a tight place, and the value includes the relief of any strain there.", "r²SCAN+rVV10": -0.66, "HSE06-D3(BJ)": -0.66, "rev-vdW-DF2": -0.63, "RPBE": -0.57, "ωB97M-V on a cluster": -0.7}, {"member": "1, (*Ge)(*GeH)GeF₂, bond to *GeH (a chain bond)", "note": "Earlier steps pressed their atoms into a tight place, and the value includes the relief of any strain there. It's to the lowest product found. The path's own is +0.31 eV in r²SCAN+rVV10.", "r²SCAN+rVV10": 0.04, "HSE06-D3(BJ)": 0.11, "rev-vdW-DF2": 0.11, "RPBE": 0.73}], "agreement": {"margin": 0.03, "all methods but RPBE and ωB97M-V on a cluster": {"on_each_member's_sign": {"agree": 4, "disagree": 0}, "on_each_pair's_order": {"agree": 6, "disagree": 0}}, "all methods": {"on_each_member's_sign": {"agree": 3, "disagree": 1}, "on_each_pair's_order": {"agree": 6, "disagree": 0}}, "HSE06-D3(BJ) against r²SCAN+rVV10": {"on_each_member's_sign": {"agree": 4, "disagree": 0}, "on_each_pair's_order": {"agree": 6, "disagree": 0}, "mean_difference": 0.05, "mean_absolute_difference_as_percent_of_the_mean_size": 16.4, "mean_absolute_difference_in_changes_between_members_as_percent_of_their_mean_size": 7.1}, "rev-vdW-DF2 against r²SCAN+rVV10": {"on_each_member's_sign": {"agree": 4, "disagree": 0}, "on_each_pair's_order": {"agree": 6, "disagree": 0}, "mean_difference": 0.05, "mean_absolute_difference_as_percent_of_the_mean_size": 16.4, "mean_absolute_difference_in_changes_between_members_as_percent_of_their_mean_size": 7.1}, "RPBE against r²SCAN+rVV10": {"on_each_member's_sign": {"agree": 3, "disagree": 1}, "on_each_pair's_order": {"agree": 6, "disagree": 0}, "mean_difference": 0.473, "mean_absolute_difference_as_percent_of_the_mean_size": 154.9, "mean_absolute_difference_in_changes_between_members_as_percent_of_their_mean_size": 73.2}, "ωB97M-V on a cluster against r²SCAN+rVV10": {"on_each_member's_sign": {"agree": 3, "disagree": 0}, "on_each_pair's_order": {"agree": 3, "disagree": 0}, "mean_difference": 0.00667, "mean_absolute_difference_as_percent_of_the_mean_size": 8.5, "mean_absolute_difference_in_changes_between_members_as_percent_of_their_mean_size": 9.6}}}]}